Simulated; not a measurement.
{"formula": "Zr2FePtSb2", "space_group": "I-42d", "property": "phonon spectrum", "method": {"name": "harmonic phonons by finite displacements in r²SCAN", "program": "The DFT code for the forces and phonopy 4.13 for the interpolation, with our own scripts for the force constants and sums", "known_error": "In our tests of r²SCAN on insulators without moments, the highest optical frequency at Γ, without any longitudinal shift, was typically 1.3% from the measured one (91 crystals) and the entropy at 298 K 1.2% (62), with nine in ten within about 6 and 4%, but one soft polar mode was 30% too low."}, "notes": ["The force constants are from frozen waves at 4 distinct wavevectors, on a superlattice that is at least 12 Å across.", "The LO–TO splitting is from Born charges and ε∞ found by perturbation theory with r²SCAN.", "The optical frequencies at Γ are without the shift of the longitudinal modes.", "The sums over the modes are given whether or not the crystal survives to each temperature, and leave out anharmonicity and thermal expansion.", "An instability between the calculated wavevectors could be missed, as could a weak one to a uniform strain.", "The Debye temperature is that of a Debye spectrum with the same mean frequency, and can lie far from the usual one, which rests on the sound waves.", "The dispersion's lines are in the reciprocal axes of the conventional cell, and run from Γ up to the wave that doubles the primitive cell. A point with * is interpolated, which is least sure for the lowest branches, and can make a real mode imaginary. At ζ = 0 the longitudinal modes have their shift for that direction.", "Wavevectors q are in the reciprocal axes of the conventional cell.", "The values leave out spin–orbit coupling.", "The remaining notes are on the crystal's structure and ground state.", "The gap in r²SCAN is typically 20 to 30% too narrow, by our tests."], "structure": {"cell": {"a": 6.256, "c": 12.384}, "sites": [["Zr", "8d", 0.2398, 0.25, 0.125], ["Fe", "4a", 0, 0, 0], ["Pt", "4b", 0, 0, 0.5], ["Sb", "8d", 0.7682, 0.25, 0.125]], "relaxed_in": "r²SCAN", "starting_structure": "a calculated one from the Open Quantum Materials Database"}, "values": {"has_imaginary_modes": false, "highest_frequency_cm-1": 290, "optical_frequencies_at_gamma_cm-1": [98, 109, 110, 110, 112, 115, 116, 118, 118, 120, 127, 137, 137, 165, 165, 178, 178, 194, 197, 197, 213, 220, 221, 221, 224, 226, 228, 228, 242, 243, 247, 247, 249], "highest_longitudinal_frequency_at_gamma_cm-1": 289, "frequencies_at_zone_boundary_cm-1": {"q = (0, 0, 1)": [65, 65, 69, 69, 105, 105, 109, 109, 112, 112, 117, 117, 132, 132, 146, 146, 153, 153, 167, 167, 195, 195, 210, 210, 216, 216, 221, 221, 230, 230, 237, 237, 259, 259, 271, 271], "q = (1/2, 0, 1/2)": [68, 74, 83, 85, 99, 101, 110, 113, 122, 125, 129, 129, 142, 143, 147, 147, 158, 162, 170, 176, 194, 195, 198, 204, 208, 212, 215, 217, 229, 229, 232, 233, 237, 240, 258, 290], "q = (1/2, 1/2, 0)": [84, 84, 92, 92, 95, 95, 108, 108, 141, 141, 147, 147, 151, 151, 161, 161, 164, 164, 169, 169, 182, 182, 199, 199, 202, 202, 210, 210, 219, 219, 227, 227, 254, 254, 258, 258]}, "dispersion_cm-1": {"(ζ, 0, 0)": {"ζ = 0": [0, 0, 0, 98, 109, 110, 110, 112, 115, 116, 118, 119, 120, 127, 137, 139, 165, 167, 178, 181, 194, 197, 198, 213, 220, 221, 223, 224, 226, 228, 228, 242, 243, 247, 249, 289], "ζ = 1/2*": [64, 67, 90, 93, 94, 96, 109, 113, 115, 125, 125, 137, 139, 144, 151, 153, 165, 166, 171, 172, 178, 194, 198, 203, 208, 212, 214, 220, 227, 228, 230, 236, 238, 248, 256, 288], "ζ = 1": [65, 65, 69, 69, 105, 105, 109, 109, 112, 112, 117, 117, 132, 132, 146, 146, 153, 153, 167, 167, 195, 195, 210, 210, 216, 216, 221, 221, 230, 230, 237, 237, 259, 259, 271, 271]}, "(ζ, ζ, 0)": {"ζ = 0": [0, 0, 0, 98, 109, 110, 110, 112, 115, 116, 118, 119, 120, 127, 137, 139, 165, 167, 178, 181, 194, 197, 198, 213, 220, 221, 223, 224, 226, 228, 228, 242, 243, 247, 249, 289], "ζ = 1/4*": [49, 51, 86, 100, 102, 104, 105, 117, 118, 125, 129, 133, 133, 139, 143, 146, 164, 166, 178, 178, 195, 197, 198, 199, 209, 212, 213, 217, 218, 231, 233, 238, 242, 245, 256, 279], "ζ = 1/2": [84, 84, 92, 92, 95, 95, 108, 108, 141, 141, 147, 147, 151, 151, 161, 161, 164, 164, 169, 169, 182, 182, 199, 199, 202, 202, 210, 210, 219, 219, 227, 227, 254, 254, 258, 258]}, "(0, 0, ζ)": {"ζ = 0": [0, 0, 0, 98, 109, 110, 110, 114, 115, 116, 118, 118, 120, 129, 137, 137, 165, 165, 178, 178, 194, 197, 197, 219, 220, 221, 221, 224, 228, 228, 242, 243, 247, 247, 249, 274], "ζ = 1/2*": [37, 37, 68, 92, 92, 103, 109, 114, 114, 119, 123, 123, 128, 132, 132, 135, 149, 149, 185, 191, 191, 201, 205, 205, 218, 218, 219, 227, 227, 227, 232, 240, 254, 254, 263, 274], "ζ = 1": [65, 65, 69, 69, 105, 105, 109, 109, 112, 112, 117, 117, 132, 132, 146, 146, 153, 153, 167, 167, 195, 195, 210, 210, 216, 216, 221, 221, 230, 230, 237, 237, 259, 259, 271, 271]}}, "density_of_states": {"bin_width_cm-1": 20, "percent_of_modes": [0, 0, 1, 4, 8, 11, 11, 12, 6, 9, 15, 12, 7, 2, 2]}, "mean_frequency_cm-1": 168, "mean_frequency_by_element_cm-1": {"Zr": 182, "Fe": 223, "Pt": 120, "Sb": 152}, "debye_temperature_of_the_mean_frequency_K": 323, "widest_gap_cm-1": 0, "zero_point_energy_meV_per_atom": 31.3, "vibrational_free_energy_meV_per_atom": {"50 K": 31, "100 K": 28, "200 K": 10, "298 K": -19, "600 K": -150, "1000 K": -384}, "vibrational_entropy_J_per_K_mol_atoms": {"50 K": 2.7, "100 K": 10.2, "200 K": 23.5, "298 K": 32.6, "600 K": 49.5, "1000 K": 62.1}, "isochoric_heat_capacity_J_per_K_mol_atoms": {"50 K": 6.4, "100 K": 15.6, "200 K": 21.9, "298 K": 23.5, "600 K": 24.6, "1000 K": 24.8}, "isochoric_specific_heat_at_298_K_J_per_g_K": 0.208, "mean_on_site_force_constant_N_per_m": {"Zr": 193, "Fe": 172, "Pt": 184, "Sb": 181}, "rms_displacement_along_one_axis_at_298_K_Å": {"Zr": 0.064, "Fe": 0.065, "Pt": 0.064, "Sb": 0.064}, "rms_displacement_along_one_axis_at_0_K_Å": {"Zr": 0.034, "Fe": 0.039, "Pt": 0.029, "Sb": 0.032}, "rms_displacement_by_axis_at_298_K_Å": {"Zr": {"c": 0.064, "perpendicular to c": 0.064}, "Fe": {"c": 0.064, "perpendicular to c": 0.065}, "Pt": {"c": 0.064, "perpendicular to c": 0.063}, "Sb": {"c": 0.064, "perpendicular to c": 0.064}}}, "ground_state": {"method": "r²SCAN", "program": "dft", "energy_above_hull_meV_per_atom": 0, "magnetic_order": "none"}, "notes_on_the_results": {"notes": ["The zone's boundary is listed only where a wave doubles the cell. The softest mode there has 36% of its kinetic energy on Sb, 32% on Pt and 26% on Zr, and moves the atoms mostly perpendicular to c.", "The spectrum has no gap wider than 6 cm⁻¹."]}, "run_times": {"this_property": ["r²SCAN single point (12 atoms, 128 k-points): 28 s on 4 vCPUs (AMD EPYC).", "r²SCAN single point, 47 runs: from 16 s (12 atoms, 128 k-points) to 45 s (24 atoms, 64 k-points) on 16 vCPUs (AMD EPYC), summing to 24 min.", "r²SCAN DFPT permittivity and Born charges with their ground state (12 atoms, 5×5×5 k-mesh, further k-points of its own for the field's response): 26 s on 16 vCPUs (AMD EPYC).", "phonopy, phonon spectrum and thermal properties from given force constants (12 atoms): 4 s on 4 vCPUs (AMD EPYC).", "phonopy, phonon density of states from given force constants (12 atoms): 2 s on 4 vCPUs (AMD EPYC).", "phonopy, phonon dispersion from given force constants (12 atoms): 2 s on 4 vCPUs (AMD EPYC).", "Together these used 6.6 vCPU-hours."]}}